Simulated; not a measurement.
{"formula": "Ba2InAsSe5", "space_group": "Cmc2_1", "property": "band gap", "method": {"name": "HSE06, without phonons or spin–orbit coupling, but for the values that name the coupling", "program": "dft", "known_error": "In our tests on 150 semiconductors to which it gave 1 to 4 eV, HSE06 missed the measured gap by 0.3 eV on average, and was up to about 1 eV too narrow in ionic ones."}, "notes": ["HSE06's band edges were sought on its k-mesh, at points where the ground state's bands lie at or near their edges, and where its own levels pointed to a narrower gap. So a place that symmetry doesn't fix is usually taken from those bands, and is only rough.", "Coordinates of k are in the reciprocal axes of the conventional cell."], "values": {"band_gap_eV": 1.66, "gap_type": "indirect", "valence_top_at": "near k = (0.27, 0.93, 0.01)", "conduction_bottom_at": "zone-boundary point k = (0, 1, 0)", "least_direct_gap_eV": 2.06, "least_direct_gap_at": "Γ", "band_gap_with_spin_orbit_eV": 1.61}, "structure": {"cell": {"a": 4.229, "b": 18.845, "c": 13.047}, "sites": [["Ba", "4a", 0, 0.1144, 0], ["Ba", "4a", 0, 0.1316, 0.3877], ["In", "4a", 0, 0.435, 0.2384], ["As", "4a", 0, 0.2229, 0.6702], ["Se", "4a", 0, 0.0443, 0.627], ["Se", "4a", 0, 0.2832, 0.0411], ["Se", "4a", 0, 0.3064, 0.3191], ["Se", "4a", 0, 0.3495, 0.6913], ["Se", "4a", 0, 0.4974, 0.9087]], "relaxed_in": "r²SCAN+rVV10", "starting_structure": "a calculated one from the Alexandria database"}, "ground_state": {"method": "r²SCAN+rVV10", "program": "dft", "energy_above_hull_meV_per_atom": 36, "band_gap_eV": 1.31, "magnetic_order": "none"}, "notes_on_the_results": {"notes": ["The gap with spin–orbit coupling is HSE06's, less the 0.05 eV that the coupling takes from the gap in r²SCAN on this structure."]}, "run_times": {"this_property": ["HSE06 single point with band energies (18 atoms, 40 k-points, bands at 4 k-points): 65 s on 32 vCPUs (AMD EPYC).", "r²SCAN single point, 2 runs (18 atoms): 14 s (20 k-points) and 55 s (80 k-points) on 4 vCPUs (AMD EPYC).", "r²SCAN single point with band energies, 3 runs (18 atoms, 20 k-points): from 18 s (bands at 27 k-points) to 22 s (bands at 49 k-points) on 16 vCPUs (AMD EPYC), summing to 60 s.", "r²SCAN+SOC single point with band energies (18 atoms, 20 k-points, with a search for the band edges over many further k-points): 2.1 min on 16 vCPUs (AMD EPYC).", "Together these used 90 vCPU-minutes.", "Of these, the runs added for a study of the band edges with spin–orbit coupling (methods run: r²SCAN, r²SCAN+SOC) used 55 vCPU-minutes.", "A calculation may also rest on runs that weren't added for it."]}}